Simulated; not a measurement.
{"formula": "La2Ir3PtP4", "space_group": "P-4m2", "property": "Mössbauer parameters", "of": {"nucleus": "193Ir"}, "method": {"name": "r²SCAN", "program": "dft", "known_error": "These runs use the DFT code's usual PAW data, as the ground state did."}, "notes": ["The hyperfine field rests on the calculated magnetic order, leaves out its orbital and dipolar parts, which can be as large, and isn't given as a value. It has hardly been tested at this nucleus, and may be several times off.", "Spin–orbit coupling is left out, which can move the gradients at and beside Ir and Pt. In our tests it moved some heavy elements' by next to nothing, and Bi's in Bi₂Se₃ by over half.", "The gradients are those of the magnetic state, whose order, uneven filling of the orbitals or slight distortion can give a site a gradient or an asymmetry that the structure's symmetry forbids.", "The gradient at Ir depends on how its open d shell is filled, which spin–orbit coupling, left out here, can change. In our tests on four salts of Fe with nearly degenerate d orbitals, the splittings were mostly 1.6 to 3 times too large.", "The remaining notes are on the crystal's structure and ground state.", "The magnetic orders were compared without spin–orbit coupling, which is strong on Ir, and can change which is lowest."], "caution": "The crystal's structure or ground state is in some doubt; see the notes after the results.", "values": {"sites": {"Ir1": {"isomer_shift_mm_per_s": -1.13, "quadrupole_splitting_mm_per_s": -3.36, "Vzz_1e21_V_per_m2": -21.8, "asymmetry": 0, "Vzz_axis": "along c", "contact_hyperfine_field_T": null}, "Ir2": {"isomer_shift_mm_per_s": 0.53, "quadrupole_splitting_mm_per_s": null, "contact_hyperfine_field_T": null}}, "mean_isomer_shift_mm_per_s": -0.02}, "structure": {"cell": {"a": 4.244, "c": 9.602}, "sites": [["La", "2g", 0, 0.5, 0.2572], ["Ir", "1a", 0, 0, 0], ["Ir", "2g", 0, 0.5, 0.609], ["Pt", "1b", 0.5, 0.5, 0], ["P", "1c", 0.5, 0.5, 0.5], ["P", "1d", 0, 0, 0.5], ["P", "2g", 0, 0.5, 0.8588]], "relaxed_in": "r²SCAN", "starting_structure": "a calculated one from the Alexandria database"}, "ground_state": {"method": "r²SCAN", "program": "dft", "energy_above_hull_meV_per_atom": 67, "magnetic_order": "antiferromagnetic"}, "notes_on_the_results": {"notes": ["The parameters are for atoms at rest. Velocities are for the γ ray of 73 keV. The splitting has the sign of eQVzz, for the ground level's tabulated quadrupole moment Q of +751 mb (Stone, IAEA, INDC(NDS)-0833, 2021). A site's number counts its element's sites in the structure's order.", "At Ir1 the calculation gives a contact hyperfine field of size 6.6 T.", "At Ir2 the quadrupole splitting comes out as 0.42 mm/s in size. That isn't given as a value, since a coarser mesh of k-points changes it by 0.13 mm/s.", "At Ir2 the calculation gives a contact hyperfine field of zero.", "By Löwdin's projections in the DFT code, Ir1's d orbitals hold 8.06 electrons, and dxy + dx²−y² − (dxz + dyz)/2 − dz² is −0.14, with z along the axis of Vzz. These counts move charge from anions to cations, so they compare only between sites with like neighbours, and to about 0.03 electron. A positive imbalance makes Vzz more positive, but uneven p orbitals, which aren't counted, often outweigh it.", "The isomer shift is against Ir metal, from the density at the nucleus by a straight line that is fitted to the measured shifts of 7 sites. So few sites make the known error itself unsure, and five of them are complex ions, which we calculated in salts of our own choice.", "The remaining notes are on the crystal's structure and ground state.", "DFT often gives a metal weak moments that the real one lacks, so this one's may not be real."]}, "run_times": {"this_property": ["r²SCAN single point with electric field gradients (20 atoms, 576 k-points, spin-polarised): 5.3 min on 16 vCPUs (Intel Xeon).", "r²SCAN single point with electric field gradients on a coarser k-mesh as a check (20 atoms, 256 k-points, spin-polarised): 8.5 min on 4 vCPUs (Intel Xeon).", "r²SCAN single point (20 atoms, 256 k-points, spin-polarised): 84 s on 16 vCPUs (AMD EPYC).", "Together these used 2.4 vCPU-hours."]}}